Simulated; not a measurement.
{"material": "amorphous Ta₀.₆Nb₀.₄O₂.₅ on 4H-SiC", "family": "amorphous insulators on GaN and silicon carbide", "design": {"channel": "4H-SiC", "host": "Ta", "guest": "Nb", "share": 0.4, "nitrogen": 0}, "what": "one periodic stack of amorphous Ta₀.₆Nb₀.₄O₂.₅ and 4H-SiC(0001), with two interfaces", "formula": "Nb10Ta16C120H24O77Si120", "method": "Quenched from the melt with the learned potential PET-MAD, and partly relaxed in r²SCAN with the channel's inner planes held. The barriers use this stack's line-up, HSE06 edges for the channel, and dielectric-dependent PBE0 edges for the vibrating glass. The channel is two mirrored halves, whose backs are capped with hydrogen and face each other across a gap.", "check_against_measurements": {"summary": "Barriers for holes were compared with 18 photoemission values from three groups, mostly of simple oxides on GaN. A change of insulator within one group's values was 0.63 eV off, against 1.03 eV for predicting no change, but among the metal oxides alone it was hardly better than predicting no change. Barriers for electrons failed the same check (1.6 eV off, no better than no change), and oxynitrides, the interface's own dipole and the other properties are unchecked.", "properties": {"barrier for holes": {"bar": "missed, with an error in a change of 0.63 eV, where 0.5 was allowed and predicting no change gives 1.03", "least_change_taken_as_resolved": "0.65 eV"}}, "failed": {"barrier for electrons": "an error in a change of 1.63 eV, against a bar of 0.50 and 1.60 for predicting no change"}}, "known_limit": "Against 12 measured cases on GaN and SiC, ten of this method's conduction edges were within about 0.8 eV, as often high as low. MgO's was about 3 eV too low, and that of an oxide of Al and Ti 1.5 eV too high. So a change in the barrier for electrons between insulators was no better than predicting none.", "caveats": ["By our own rule, a cell is partly crystallised if its cations' strongest Bragg peak is over half a perfect crystal's. Glassy ones have 0.15 to 0.4 of it, and some lie between.", "The hybrid's gaps of these glasses can miss those of real films by about 2 eV either way. Silica's is 9.9 eV against a measured 8.9 (Afanas'ev and Stesmans, 2000), and MgO's barriers on GaN are 2.3 eV for holes and 0.1 for electrons, against a measured 1.2 and 2.8 (Supardan and colleagues, 2019)."], "quench_ps": 13.8, "partly_crystallised": false, "strongest_bragg_peak_of_the_cations": 0.277, "barriers_ev": {"electrons": 0.207, "holes": 2.081}, "r2scan_gap_at_one_k_point_ev": 2.397, "largest_force_left_ev_angstrom": 0.487, "structure_from_learned_potential": {"lattice_angstrom": [[9.228, 5.328, 0.0], [-9.228, 5.328, 0.0], [0.0, 0.0, 46.876]], "sites_fractional": [["Si", 0.0007, 0.5064, 0.5857], ["Si", 0.1674, 0.8373, 0.5847], ["Si", 0.0034, 0.0058, 0.5843], ["Si", 0.1708, 0.3396, 0.5839], ["Si", 0.3372, 0.6719, 0.5852], ["Si", 0.3334, 0.1666, 0.584], ["Si", 0.509, 0.5023, 0.587], ["Si", 0.6699, 0.8381, 0.5836], ["Si", 0.5018, 0.0024, 0.5833], ["Si", 0.6643, 0.3273, 0.5857], ["Si", 0.837, 0.6717, 0.5847], ["Si", 0.837, 0.1681, 0.5845], ["C", 0.1691, 0.67, 0.572], ["C", 0.3341, 0.0008, 0.5706], ["C", 0.1693, 0.1718, 0.5707], ["C", 0.3401, 0.5047, 0.5728], ["C", 0.5018, 0.8354, 0.5707], ["C", 0.5013, 0.3339, 0.5719], ["C", 0.6691, 0.6698, 0.5717], ["C", 0.8365, 0.0027, 0.5708], ["C", 0.6704, 0.1668, 0.5708], ["C", 0.8314, 0.4996, 0.5722], ["C", 0.0026, 0.8384, 0.5708], ["C", 0.0023, 0.3388, 0.5718], ["Si", 0.167, 0.6672, 0.5313], ["Si", 0.3331, 0.9999, 0.5307], ["Si", 0.1671, 0.1675, 0.5307], ["Si", 0.335, 0.5009, 0.5316], ["Si", 0.5, 0.8334, 0.5307], ["Si", 0.5003, 0.3338, 0.5314], ["Si", 0.6668, 0.6668, 0.5313], ["Si", 0.8338, 0.0003, 0.5307], ["Si", 0.6675, 0.1669, 0.5308], ["Si", 0.8326, 0.4994, 0.5315], ["Si", 0.0004, 0.8343, 0.5309], ["Si", 0.0001, 0.3346, 0.5312], ["C", 0.1667, 0.5, 0.5176], ["C", 0.3333, 0.8333, 0.5176], ["C", 0.1667, 1.0, 0.5176], ["C", 0.3333, 0.3333, 0.5176], ["C", 0.5, 0.6667, 0.5176], ["C", 0.5, 0.1667, 0.5176], ["C", 0.6667, 0.5, 0.5176], ["C", 0.8333, 0.8333, 0.5176], ["C", 0.6667, 1.0, 0.5176], ["C", 0.8333, 0.3333, 0.5176], ["C", 0.0, 0.6667, 0.5176], ["C", 0.0, 0.1667, 0.5176], ["Si", 0.1667, 0.5, 0.4772], ["Si", 0.3333, 0.8333, 0.4772], ["Si", 0.1667, 1.0, 0.4772], ["Si", 0.3333, 0.3333, 0.4772], ["Si", 0.5, 0.6667, 0.4772], ["Si", 0.5, 0.1667, 0.4772], ["Si", 0.6667, 0.5, 0.4772], ["Si", 0.8333, 0.8333, 0.4772], ["Si", 0.6667, 1.0, 0.4772], ["Si", 0.8333, 0.3333, 0.4772], ["Si", 0.0, 0.6667, 0.4772], ["Si", 0.0, 0.1667, 0.4772], ["C", 0.1667, 0.6667, 0.4637], ["C", 0.3333, 0.0, 0.4637], ["C", 0.1667, 0.1667, 0.4637], ["C", 0.3333, 0.5, 0.4637], ["C", 0.5, 0.8333, 0.4637], ["C", 0.5, 0.3333, 0.4637], ["C", 0.6667, 0.6667, 0.4637], ["C", 0.8333, 0.0, 0.4637], ["C", 0.6667, 0.1667, 0.4637], ["C", 0.8333, 0.5, 0.4637], ["C", 0.0, 0.8333, 0.4637], ["C", 0.0, 0.3333, 0.4637], ["Si", 0.1667, 0.6667, 0.4235], ["Si", 0.3333, 0.0, 0.4235], ["Si", 0.1667, 0.1667, 0.4235], ["Si", 0.3333, 0.5, 0.4235], ["Si", 0.5, 0.8333, 0.4235], ["Si", 0.5, 0.3333, 0.4235], ["Si", 0.6667, 0.6667, 0.4235], ["Si", 0.8333, 0.0, 0.4235], ["Si", 0.6667, 0.1667, 0.4235], ["Si", 0.8333, 0.5, 0.4235], ["Si", 0.0, 0.8333, 0.4235], ["Si", 0.0, 0.3333, 0.4235], ["C", 1.0, 0.5, 0.4102], ["C", 0.1667, 0.8333, 0.4102], ["C", 0.0, 0.0, 0.4102], ["C", 0.1667, 0.3333, 0.4102], ["C", 0.3333, 0.6667, 0.4102], ["C", 0.3333, 0.1667, 0.4102], ["C", 0.5, 0.5, 0.4102], ["C", 0.6667, 0.8333, 0.4102], ["C", 0.5, 1.0, 0.4102], ["C", 0.6667, 0.3333, 0.4102], ["C", 0.8333, 0.6667, 0.4102], ["C", 0.8333, 0.1667, 0.4102], ["Si", 1.0, 0.5, 0.3698], ["Si", 0.1667, 0.8333, 0.3698], ["Si", 0.0, 0.0, 0.3698], ["Si", 0.1667, 0.3333, 0.3698], ["Si", 0.3333, 0.6667, 0.3698], ["Si", 0.3333, 0.1667, 0.3698], ["Si", 0.5, 0.5, 0.3698], ["Si", 0.6667, 0.8333, 0.3698], ["Si", 0.5, 1.0, 0.3698], ["Si", 0.6667, 0.3333, 0.3698], ["Si", 0.8333, 0.6667, 0.3698], ["Si", 0.8333, 0.1667, 0.3698], ["C", 0.1667, 0.6667, 0.3563], ["C", 0.3333, 0.0, 0.3563], ["C", 0.1667, 0.1667, 0.3563], ["C", 0.3333, 0.5, 0.3563], ["C", 0.5, 0.8333, 0.3563], ["C", 0.5, 0.3333, 0.3563], ["C", 0.6667, 0.6667, 0.3563], ["C", 0.8333, 0.0, 0.3563], ["C", 0.6667, 0.1667, 0.3563], ["C", 0.8333, 0.5, 0.3563], ["C", 0.0, 0.8333, 0.3563], ["C", 0.0, 0.3333, 0.3563], ["H", 0.1667, 0.6667, 0.3335], ["H", 0.3333, 0.0, 0.3335], ["H", 0.1667, 0.1667, 0.3335], ["H", 0.3333, 0.5, 0.3335], ["H", 0.5, 0.8333, 0.3335], ["H", 0.5, 0.3333, 0.3335], ["H", 0.6667, 0.6667, 0.3335], ["H", 0.8333, 0.0, 0.3335], ["H", 0.6667, 0.1667, 0.3335], ["H", 0.8333, 0.5, 0.3335], ["H", 0.0, 0.8333, 0.3335], ["H", 0.0, 0.3333, 0.3335], ["Si", 0.0035, 0.5066, 0.0022], ["Si", 0.169, 0.8357, 0.0003], ["Si", 0.0055, 0.0048, 0.9972], ["Si", 0.1713, 0.3415, 0.0002], ["Si", 0.3385, 0.6691, 0.0023], ["Si", 0.3335, 0.1667, 0.9995], ["Si", 0.5006, 0.5006, 0.0023], ["Si", 0.6624, 0.8333, 0.0002], ["Si", 0.5003, 0.9994, 0.0003], ["Si", 0.6737, 0.3377, 0.998], ["Si", 0.8262, 0.6711, 0.998], ["Si", 0.8368, 0.1738, 0.9975], ["C", 0.1704, 0.6709, 0.0139], ["C", 0.3343, 0.0015, 0.0136], ["C", 0.1682, 0.1709, 0.0125], ["C", 0.3354, 0.5022, 0.0152], ["C", 0.5013, 0.8363, 0.015], ["C", 0.5033, 0.3323, 0.0123], ["C", 0.6656, 0.6698, 0.0146], ["C", 0.8356, 0.0037, 0.0104], ["C", 0.6689, 0.1691, 0.0121], ["C", 0.8344, 0.5063, 0.0127], ["C", 0.9995, 0.8352, 0.0118], ["C", 0.0011, 0.3368, 0.0134], ["Si", 0.1672, 0.6677, 0.0541], ["Si", 0.3335, 0.0003, 0.0537], ["Si", 0.1666, 0.1671, 0.0531], ["Si", 0.3336, 0.5001, 0.0546], ["Si", 0.5005, 0.8339, 0.0544], ["Si", 0.5008, 0.3325, 0.0532], ["Si", 0.6669, 0.6676, 0.0541], ["Si", 0.8342, 0.0011, 0.0524], ["Si", 0.6673, 0.1673, 0.053], ["Si", 0.8329, 0.5013, 0.0533], ["Si", 0.9994, 0.8336, 0.0528], ["Si", 0.9997, 0.3332, 0.0536], ["C", 0.1667, 0.5, 0.067], ["C", 0.3333, 0.8333, 0.067], ["C", 0.1667, 1.0, 0.067], ["C", 0.3333, 0.3333, 0.067], ["C", 0.5, 0.6667, 0.067], ["C", 0.5, 0.1667, 0.067], ["C", 0.6667, 0.5, 0.067], ["C", 0.8333, 0.8333, 0.067], ["C", 0.6667, 1.0, 0.067], ["C", 0.8333, 0.3333, 0.067], ["C", 0.0, 0.6667, 0.067], ["C", 0.0, 0.1667, 0.067], ["Si", 0.1667, 0.5, 0.1074], ["Si", 0.3333, 0.8333, 0.1074], ["Si", 0.1667, 1.0, 0.1074], ["Si", 0.3333, 0.3333, 0.1074], ["Si", 0.5, 0.6667, 0.1074], ["Si", 0.5, 0.1667, 0.1074], ["Si", 0.6667, 0.5, 0.1074], ["Si", 0.8333, 0.8333, 0.1074], ["Si", 0.6667, 1.0, 0.1074], ["Si", 0.8333, 0.3333, 0.1074], ["Si", 0.0, 0.6667, 0.1074], ["Si", 0.0, 0.1667, 0.1074], ["C", 0.1667, 0.6667, 0.1209], ["C", 0.3333, 0.0, 0.1209], ["C", 0.1667, 0.1667, 0.1209], ["C", 0.3333, 0.5, 0.1209], ["C", 0.5, 0.8333, 0.1209], ["C", 0.5, 0.3333, 0.1209], ["C", 0.6667, 0.6667, 0.1209], ["C", 0.8333, 0.0, 0.1209], ["C", 0.6667, 0.1667, 0.1209], ["C", 0.8333, 0.5, 0.1209], ["C", 0.0, 0.8333, 0.1209], ["C", 0.0, 0.3333, 0.1209], ["Si", 0.1667, 0.6667, 0.1612], ["Si", 0.3333, 0.0, 0.1612], ["Si", 0.1667, 0.1667, 0.1612], ["Si", 0.3333, 0.5, 0.1612], ["Si", 0.5, 0.8333, 0.1612], ["Si", 0.5, 0.3333, 0.1612], ["Si", 0.6667, 0.6667, 0.1612], ["Si", 0.8333, 0.0, 0.1612], ["Si", 0.6667, 0.1667, 0.1612], ["Si", 0.8333, 0.5, 0.1612], ["Si", 0.0, 0.8333, 0.1612], ["Si", 0.0, 0.3333, 0.1612], ["C", 1.0, 0.5, 0.1745], ["C", 0.1667, 0.8333, 0.1745], ["C", 0.0, 0.0, 0.1745], ["C", 0.1667, 0.3333, 0.1745], ["C", 0.3333, 0.6667, 0.1745], ["C", 0.3333, 0.1667, 0.1745], ["C", 0.5, 0.5, 0.1745], ["C", 0.6667, 0.8333, 0.1745], ["C", 0.5, 1.0, 0.1745], ["C", 0.6667, 0.3333, 0.1745], ["C", 0.8333, 0.6667, 0.1745], ["C", 0.8333, 0.1667, 0.1745], ["Si", 1.0, 0.5, 0.2149], ["Si", 0.1667, 0.8333, 0.2149], ["Si", 0.0, 0.0, 0.2149], ["Si", 0.1667, 0.3333, 0.2149], ["Si", 0.3333, 0.6667, 0.2149], ["Si", 0.3333, 0.1667, 0.2149], ["Si", 0.5, 0.5, 0.2149], ["Si", 0.6667, 0.8333, 0.2149], ["Si", 0.5, 1.0, 0.2149], ["Si", 0.6667, 0.3333, 0.2149], ["Si", 0.8333, 0.6667, 0.2149], ["Si", 0.8333, 0.1667, 0.2149], ["C", 0.1667, 0.6667, 0.2283], ["C", 0.3333, 0.0, 0.2283], ["C", 0.1667, 0.1667, 0.2283], ["C", 0.3333, 0.5, 0.2283], ["C", 0.5, 0.8333, 0.2283], ["C", 0.5, 0.3333, 0.2283], ["C", 0.6667, 0.6667, 0.2283], ["C", 0.8333, 0.0, 0.2283], ["C", 0.6667, 0.1667, 0.2283], ["C", 0.8333, 0.5, 0.2283], ["C", 0.0, 0.8333, 0.2283], ["C", 0.0, 0.3333, 0.2283], ["H", 0.1667, 0.6667, 0.2511], ["H", 0.3333, 0.0, 0.2511], ["H", 0.1667, 0.1667, 0.2511], ["H", 0.3333, 0.5, 0.2511], ["H", 0.5, 0.8333, 0.2511], ["H", 0.5, 0.3333, 0.2511], ["H", 0.6667, 0.6667, 0.2511], ["H", 0.8333, 0.0, 0.2511], ["H", 0.6667, 0.1667, 0.2511], ["H", 0.8333, 0.5, 0.2511], ["H", 0.0, 0.8333, 0.2511], ["H", 0.0, 0.3333, 0.2511], ["O", 0.0181, 0.8491, 0.6632], ["O", 0.3386, 0.0345, 0.6665], ["O", 0.364, 0.2315, 0.8206], ["Ta", 0.88, 0.6711, 0.8953], ["Ta", 0.2281, 0.0836, 0.7368], ["Ta", 0.5343, 0.1421, 0.6497], ["O", 0.7842, 0.5529, 0.7569], ["O", 0.1514, 0.5899, 0.8394], ["O", 0.6008, 0.7803, 0.9158], ["O", 0.6971, 0.2142, 0.6726], ["O", 0.2154, 0.432, 0.7477], ["O", 0.1544, 0.2895, 0.835], ["O", 0.681, 0.5719, 0.9113], ["O", 0.5464, 0.012, 0.9095], ["O", 0.6002, 0.5106, 0.7026], ["O", 0.0549, 0.4044, 0.9195], ["Ta", 0.6071, 0.5063, 0.6614], ["Nb", 0.4471, 0.0426, 0.8777], ["O", 0.0144, 0.5176, 0.9665], ["O", 0.3465, 0.6696, 0.9674], ["O", 0.9882, 0.6749, 0.8639], ["Ta", 0.5062, 0.9152, 0.8118], ["O", 0.7906, 0.6741, 0.9639], ["Ta", 0.1715, 0.1348, 0.8121], ["O", 0.5713, 0.1104, 0.8043], ["Nb", 0.5935, 0.4221, 0.7381], ["O", 0.3216, 0.1452, 0.6185], ["O", 0.093, 0.1395, 0.7314], ["Nb", 0.9877, 0.6656, 0.6471], ["O", 0.9949, 0.6927, 0.8048], ["Ta", 0.5151, 0.7923, 0.6453], ["O", 0.8023, 0.5417, 0.6648], ["O", 0.4174, 0.5772, 0.8577], ["O", 0.8678, 0.4971, 0.9118], ["Ta", 0.1577, 0.7028, 0.7172], ["O", 0.78, 0.4086, 0.8089], ["O", 0.6048, 0.5046, 0.8267], ["O", 0.9883, 0.5012, 0.7115], ["O", 0.0074, 0.8311, 0.9159], ["Ta", 0.0368, 0.2719, 0.7549], ["O", 0.9767, 0.3012, 0.6716], ["O", 0.2624, 0.9089, 0.8641], ["Nb", 0.2492, 0.4927, 0.8339], ["O", 0.4939, 0.9778, 0.9659], ["O", 0.5355, 0.506, 0.6214], ["Ta", 0.3876, 0.6232, 0.7583], ["Nb", 0.1748, 0.0141, 0.6478], ["O", 0.966, 0.3836, 0.7735], ["O", 0.544, 0.6595, 0.6658], ["Ta", 0.4938, 0.8558, 0.935], ["O", 0.3255, 0.6954, 0.7247], ["O", 0.6671, 0.8512, 0.6188], ["O", 0.1925, 0.9008, 0.721], ["O", 0.3526, 0.6884, 0.6204], ["Ta", 0.0198, 0.2096, 0.6436], ["O", 0.6444, 0.291, 0.6197], ["O", 0.1529, 0.8399, 0.6198], ["O", 0.1639, 0.3435, 0.6195], ["O", 0.0983, 0.954, 0.8287], ["O", 0.0306, 0.0098, 0.9623], ["O", 0.5158, 0.947, 0.8525], ["O", 0.3173, 0.1418, 0.9649], ["O", 0.0174, 0.031, 0.6192], ["Ta", 0.578, 0.3003, 0.8141], ["Ta", 0.6127, 0.661, 0.8445], ["O", 0.3133, 0.7214, 0.9194], ["O", 0.2204, 0.0698, 0.7759], ["O", 0.6196, 0.808, 0.822], ["Nb", 0.6141, 0.6381, 0.9398], ["O", 0.0869, 0.6609, 0.7548], ["O", 0.1288, 0.6889, 0.6754], ["O", 0.0429, 0.1683, 0.7865], ["Nb", 0.8422, 0.3171, 0.702], ["Nb", 0.1786, 0.9854, 0.9405], ["O", 0.324, 0.5461, 0.7977], ["O", 0.8789, 0.2039, 0.7271], ["O", 0.695, 0.3307, 0.7231], ["O", 0.1276, 0.1451, 0.6663], ["O", 0.8505, 0.2059, 0.9625], ["O", 0.5026, 0.0038, 0.618], ["O", 0.1867, 0.3741, 0.9662], ["O", 0.6341, 0.8168, 0.9655], ["O", 0.5399, 0.2132, 0.8572], ["Ta", 0.1315, 0.7825, 0.8355], ["O", 0.521, 0.5709, 0.7512], ["O", 0.8521, 0.6828, 0.6188], ["O", 0.4029, 0.2447, 0.7278], ["O", 0.5273, 0.9394, 0.667], ["O", 0.5406, 0.3299, 0.7767], ["Nb", 0.8832, 0.3816, 0.9408], ["O", 0.5008, 0.4987, 0.9679], ["O", 0.7128, 0.3539, 0.9634], ["Nb", 0.9175, 0.5367, 0.7795], ["O", 0.3074, 0.0522, 0.9105], ["O", 0.7739, 0.7325, 0.8684], ["O", 0.3937, 0.5118, 0.9216], ["O", 0.4842, 0.812, 0.7751], ["O", 0.0039, 0.5318, 0.6205], ["O", 0.1783, 0.8438, 0.9647], ["Ta", 0.2425, 0.5197, 0.9364], ["O", 0.8555, 0.1653, 0.6194], ["O", 0.3063, 0.8387, 0.8125], ["O", 0.5054, 0.3093, 0.6627]]}, "structure_after_r2scan": {"lattice_angstrom": [[9.228, 5.328, 0.0], [-9.228, 5.328, 0.0], [0.0, 0.0, 46.876]], "sites_fractional": [["Si", 0.9996, 0.5025, 0.5845], ["Si", 0.1634, 0.8316, 0.5847], ["Si", 0.9993, 0.0009, 0.584], ["Si", 0.1669, 0.3353, 0.5836], ["Si", 0.3345, 0.6671, 0.585], ["Si", 0.3305, 0.1628, 0.5843], ["Si", 0.5016, 0.4999, 0.5854], ["Si", 0.6671, 0.8353, 0.5836], ["Si", 0.4993, 0.0014, 0.5839], ["Si", 0.664, 0.3313, 0.5851], ["Si", 0.8273, 0.6625, 0.5863], ["Si", 0.8339, 0.1652, 0.5839], ["C", 0.1677, 0.6674, 0.5717], ["C", 0.3307, 0.9973, 0.5709], ["C", 0.1664, 0.1676, 0.571], ["C", 0.3344, 0.5004, 0.5718], ["C", 0.4994, 0.8345, 0.5712], ["C", 0.4977, 0.3315, 0.5717], ["C", 0.666, 0.667, 0.5713], ["C", 0.8335, 0.9996, 0.5706], ["C", 0.6677, 0.1671, 0.5714], ["C", 0.831, 0.4988, 0.5718], ["C", 0.9959, 0.831, 0.5721], ["C", 0.9997, 0.3351, 0.5714], ["Si", 0.1673, 0.6671, 0.5311], ["Si", 0.3326, 0.9991, 0.5308], ["Si", 0.1669, 0.167, 0.5308], ["Si", 0.3337, 0.5, 0.5311], ["Si", 0.4996, 0.8334, 0.5309], ["Si", 0.4994, 0.333, 0.5312], ["Si", 0.6668, 0.6666, 0.5311], ["Si", 0.8334, 0.9996, 0.5306], ["Si", 0.667, 0.167, 0.531], ["Si", 0.8326, 0.4996, 0.5313], ["Si", 0.9986, 0.8325, 0.5313], ["Si", 0.9997, 0.3339, 0.5309], ["C", 0.1667, 0.5, 0.5176], ["C", 0.3333, 0.8333, 0.5176], ["C", 0.1667, 1.0, 0.5176], ["C", 0.3333, 0.3333, 0.5176], ["C", 0.5, 0.6667, 0.5176], ["C", 0.5, 0.1667, 0.5176], ["C", 0.6667, 0.5, 0.5176], ["C", 0.8333, 0.8333, 0.5176], ["C", 0.6667, 1.0, 0.5176], ["C", 0.8333, 0.3333, 0.5176], ["C", 0.0, 0.6667, 0.5176], ["C", 0.0, 0.1667, 0.5176], ["Si", 0.1667, 0.5, 0.4772], ["Si", 0.3333, 0.8333, 0.4772], ["Si", 0.1667, 1.0, 0.4772], ["Si", 0.3333, 0.3333, 0.4772], ["Si", 0.5, 0.6667, 0.4772], ["Si", 0.5, 0.1667, 0.4772], ["Si", 0.6667, 0.5, 0.4772], ["Si", 0.8333, 0.8333, 0.4772], ["Si", 0.6667, 1.0, 0.4772], ["Si", 0.8333, 0.3333, 0.4772], ["Si", 0.0, 0.6667, 0.4772], ["Si", 0.0, 0.1667, 0.4772], ["C", 0.1667, 0.6667, 0.4637], ["C", 0.3333, 0.0, 0.4637], ["C", 0.1667, 0.1667, 0.4637], ["C", 0.3333, 0.5, 0.4637], ["C", 0.5, 0.8333, 0.4637], ["C", 0.5, 0.3333, 0.4637], ["C", 0.6667, 0.6667, 0.4637], ["C", 0.8333, 0.0, 0.4637], ["C", 0.6667, 0.1667, 0.4637], ["C", 0.8333, 0.5, 0.4637], ["C", 0.0, 0.8333, 0.4637], ["C", 0.0, 0.3333, 0.4637], ["Si", 0.1667, 0.6667, 0.4235], ["Si", 0.3333, 0.0, 0.4235], ["Si", 0.1667, 0.1667, 0.4235], ["Si", 0.3333, 0.5, 0.4235], ["Si", 0.5, 0.8333, 0.4235], ["Si", 0.5, 0.3333, 0.4235], ["Si", 0.6667, 0.6667, 0.4235], ["Si", 0.8333, 0.0, 0.4235], ["Si", 0.6667, 0.1667, 0.4235], ["Si", 0.8333, 0.5, 0.4235], ["Si", 0.0, 0.8333, 0.4235], ["Si", 0.0, 0.3333, 0.4235], ["C", 1.0, 0.5, 0.4102], ["C", 0.1667, 0.8333, 0.4102], ["C", 0.0, 0.0, 0.4102], ["C", 0.1667, 0.3333, 0.4102], ["C", 0.3333, 0.6667, 0.4102], ["C", 0.3333, 0.1667, 0.4102], ["C", 0.5, 0.5, 0.4102], ["C", 0.6667, 0.8333, 0.4102], ["C", 0.5, 1.0, 0.4102], ["C", 0.6667, 0.3333, 0.4102], ["C", 0.8333, 0.6667, 0.4102], ["C", 0.8333, 0.1667, 0.4102], ["Si", 1.0, 0.5, 0.3698], ["Si", 0.1667, 0.8333, 0.3698], ["Si", 0.0, 0.0, 0.3698], ["Si", 0.1667, 0.3333, 0.3698], ["Si", 0.3333, 0.6667, 0.3698], ["Si", 0.3333, 0.1667, 0.3698], ["Si", 0.5, 0.5, 0.3698], ["Si", 0.6667, 0.8333, 0.3698], ["Si", 0.5, 1.0, 0.3698], ["Si", 0.6667, 0.3333, 0.3698], ["Si", 0.8333, 0.6667, 0.3698], ["Si", 0.8333, 0.1667, 0.3698], ["C", 0.1667, 0.6667, 0.3563], ["C", 0.3333, 0.0, 0.3563], ["C", 0.1667, 0.1667, 0.3563], ["C", 0.3333, 0.5, 0.3563], ["C", 0.5, 0.8333, 0.3563], ["C", 0.5, 0.3333, 0.3563], ["C", 0.6667, 0.6667, 0.3563], ["C", 0.8333, 0.0, 0.3563], ["C", 0.6667, 0.1667, 0.3563], ["C", 0.8333, 0.5, 0.3563], ["C", 0.0, 0.8333, 0.3563], ["C", 0.0, 0.3333, 0.3563], ["H", 0.1667, 0.6667, 0.3335], ["H", 0.3333, 0.0, 0.3335], ["H", 0.1667, 0.1667, 0.3335], ["H", 0.3333, 0.5, 0.3335], ["H", 0.5, 0.8333, 0.3335], ["H", 0.5, 0.3333, 0.3335], ["H", 0.6667, 0.6667, 0.3335], ["H", 0.8333, 0.0, 0.3335], ["H", 0.6667, 0.1667, 0.3335], ["H", 0.8333, 0.5, 0.3335], ["H", 0.0, 0.8333, 0.3335], ["H", 0.0, 0.3333, 0.3335], ["Si", 0.0015, 0.5028, 0.002], ["Si", 0.1669, 0.8319, 0.0006], ["Si", 0.0029, 0.0005, 0.9974], ["Si", 0.1693, 0.3382, 0.0005], ["Si", 0.3369, 0.6661, 0.0022], ["Si", 0.3304, 0.1621, 0.9989], ["Si", 0.4982, 0.4973, 0.0026], ["Si", 0.6613, 0.8308, 0.0007], ["Si", 0.4991, 0.9963, 0.0002], ["Si", 0.6722, 0.3342, 0.9985], ["Si", 0.8255, 0.6679, 0.999], ["Si", 0.8349, 0.1693, 0.9983], ["C", 0.1687, 0.6674, 0.0138], ["C", 0.3331, 0.9986, 0.0133], ["C", 0.1665, 0.1678, 0.0123], ["C", 0.3339, 0.4996, 0.0152], ["C", 0.4997, 0.8336, 0.015], ["C", 0.5008, 0.3288, 0.012], ["C", 0.6638, 0.6667, 0.0147], ["C", 0.8344, 0.0003, 0.0108], ["C", 0.6669, 0.1656, 0.0124], ["C", 0.8334, 0.5036, 0.0129], ["C", 0.9984, 0.8323, 0.0121], ["C", 0.9996, 0.3339, 0.0136], ["Si", 0.167, 0.667, 0.0541], ["Si", 0.3333, 0.9999, 0.0535], ["Si", 0.1664, 0.1666, 0.053], ["Si", 0.3334, 0.4999, 0.0545], ["Si", 0.5, 0.8333, 0.0543], ["Si", 0.5001, 0.3315, 0.0531], ["Si", 0.6663, 0.6669, 0.0542], ["Si", 0.8339, 0.0003, 0.0526], ["Si", 0.6668, 0.1665, 0.0531], ["Si", 0.8329, 0.5007, 0.0534], ["Si", 0.9992, 0.833, 0.053], ["Si", 0.9995, 0.3328, 0.0537], ["C", 0.1667, 0.5, 0.067], ["C", 0.3333, 0.8333, 0.067], ["C", 0.1667, 1.0, 0.067], ["C", 0.3333, 0.3333, 0.067], ["C", 0.5, 0.6667, 0.067], ["C", 0.5, 0.1667, 0.067], ["C", 0.6667, 0.5, 0.067], ["C", 0.8333, 0.8333, 0.067], ["C", 0.6667, 1.0, 0.067], ["C", 0.8333, 0.3333, 0.067], ["C", 0.0, 0.6667, 0.067], ["C", 0.0, 0.1667, 0.067], ["Si", 0.1667, 0.5, 0.1074], ["Si", 0.3333, 0.8333, 0.1074], ["Si", 0.1667, 1.0, 0.1074], ["Si", 0.3333, 0.3333, 0.1074], ["Si", 0.5, 0.6667, 0.1074], ["Si", 0.5, 0.1667, 0.1074], ["Si", 0.6667, 0.5, 0.1074], ["Si", 0.8333, 0.8333, 0.1074], ["Si", 0.6667, 1.0, 0.1074], ["Si", 0.8333, 0.3333, 0.1074], ["Si", 0.0, 0.6667, 0.1074], ["Si", 0.0, 0.1667, 0.1074], ["C", 0.1667, 0.6667, 0.1209], ["C", 0.3333, 0.0, 0.1209], ["C", 0.1667, 0.1667, 0.1209], ["C", 0.3333, 0.5, 0.1209], ["C", 0.5, 0.8333, 0.1209], ["C", 0.5, 0.3333, 0.1209], ["C", 0.6667, 0.6667, 0.1209], ["C", 0.8333, 0.0, 0.1209], ["C", 0.6667, 0.1667, 0.1209], ["C", 0.8333, 0.5, 0.1209], ["C", 0.0, 0.8333, 0.1209], ["C", 0.0, 0.3333, 0.1209], ["Si", 0.1667, 0.6667, 0.1612], ["Si", 0.3333, 0.0, 0.1612], ["Si", 0.1667, 0.1667, 0.1612], ["Si", 0.3333, 0.5, 0.1612], ["Si", 0.5, 0.8333, 0.1612], ["Si", 0.5, 0.3333, 0.1612], ["Si", 0.6667, 0.6667, 0.1612], ["Si", 0.8333, 0.0, 0.1612], ["Si", 0.6667, 0.1667, 0.1612], ["Si", 0.8333, 0.5, 0.1612], ["Si", 0.0, 0.8333, 0.1612], ["Si", 0.0, 0.3333, 0.1612], ["C", 1.0, 0.5, 0.1745], ["C", 0.1667, 0.8333, 0.1745], ["C", 0.0, 0.0, 0.1745], ["C", 0.1667, 0.3333, 0.1745], ["C", 0.3333, 0.6667, 0.1745], ["C", 0.3333, 0.1667, 0.1745], ["C", 0.5, 0.5, 0.1745], ["C", 0.6667, 0.8333, 0.1745], ["C", 0.5, 1.0, 0.1745], ["C", 0.6667, 0.3333, 0.1745], ["C", 0.8333, 0.6667, 0.1745], ["C", 0.8333, 0.1667, 0.1745], ["Si", 1.0, 0.5, 0.2149], ["Si", 0.1667, 0.8333, 0.2149], ["Si", 0.0, 0.0, 0.2149], ["Si", 0.1667, 0.3333, 0.2149], ["Si", 0.3333, 0.6667, 0.2149], ["Si", 0.3333, 0.1667, 0.2149], ["Si", 0.5, 0.5, 0.2149], ["Si", 0.6667, 0.8333, 0.2149], ["Si", 0.5, 1.0, 0.2149], ["Si", 0.6667, 0.3333, 0.2149], ["Si", 0.8333, 0.6667, 0.2149], ["Si", 0.8333, 0.1667, 0.2149], ["C", 0.1667, 0.6667, 0.2283], ["C", 0.3333, 0.0, 0.2283], ["C", 0.1667, 0.1667, 0.2283], ["C", 0.3333, 0.5, 0.2283], ["C", 0.5, 0.8333, 0.2283], ["C", 0.5, 0.3333, 0.2283], ["C", 0.6667, 0.6667, 0.2283], ["C", 0.8333, 0.0, 0.2283], ["C", 0.6667, 0.1667, 0.2283], ["C", 0.8333, 0.5, 0.2283], ["C", 0.0, 0.8333, 0.2283], ["C", 0.0, 0.3333, 0.2283], ["H", 0.1667, 0.6667, 0.2511], ["H", 0.3333, 0.0, 0.2511], ["H", 0.1667, 0.1667, 0.2511], ["H", 0.3333, 0.5, 0.2511], ["H", 0.5, 0.8333, 0.2511], ["H", 0.5, 0.3333, 0.2511], ["H", 0.6667, 0.6667, 0.2511], ["H", 0.8333, 0.0, 0.2511], ["H", 0.6667, 0.1667, 0.2511], ["H", 0.8333, 0.5, 0.2511], ["H", 0.0, 0.8333, 0.2511], ["H", 0.0, 0.3333, 0.2511], ["O", 0.019, 0.8276, 0.6642], ["O", 0.3314, 0.0271, 0.6667], ["O", 0.3422, 0.1864, 0.8195], ["Ta", 0.8666, 0.6445, 0.8954], ["Ta", 0.2188, 0.0433, 0.7354], ["Ta", 0.5157, 0.1531, 0.6475], ["O", 0.773, 0.5042, 0.7567], ["O", 0.1259, 0.5365, 0.8387], ["O", 0.5932, 0.7645, 0.9166], ["O", 0.6665, 0.1825, 0.6709], ["O", 0.1953, 0.38, 0.7464], ["O", 0.1244, 0.2334, 0.8339], ["O", 0.6724, 0.5529, 0.9134], ["O", 0.5398, 0.9935, 0.9091], ["O", 0.6268, 0.4751, 0.701], ["O", 0.0477, 0.3917, 0.9198], ["Ta", 0.6426, 0.5038, 0.6526], ["Nb", 0.4264, 0.0015, 0.8778], ["O", 0.0101, 0.5095, 0.9662], ["O", 0.3454, 0.6655, 0.9672], ["O", 0.968, 0.6356, 0.8634], ["Ta", 0.4862, 0.8676, 0.8124], ["O", 0.7905, 0.6703, 0.9647], ["Ta", 0.1503, 0.0867, 0.8107], ["O", 0.5477, 0.0606, 0.804], ["Nb", 0.5838, 0.3848, 0.7346], ["O", 0.3205, 0.1393, 0.6191], ["O", 0.0767, 0.0881, 0.7296], ["Nb", 0.0041, 0.6464, 0.649], ["O", 0.977, 0.6421, 0.8042], ["Ta", 0.5159, 0.735, 0.6449], ["O", 0.8242, 0.5142, 0.6659], ["O", 0.391, 0.521, 0.8562], ["O", 0.8548, 0.4731, 0.9116], ["Ta", 0.1468, 0.6584, 0.7198], ["O", 0.7622, 0.3575, 0.8086], ["O", 0.5859, 0.4564, 0.8254], ["O", 0.9682, 0.467, 0.7121], ["O", 0.993, 0.8074, 0.9151], ["Ta", 0.0165, 0.2203, 0.7524], ["O", 0.9663, 0.2915, 0.6694], ["O", 0.242, 0.8614, 0.8639], ["Nb", 0.2211, 0.4375, 0.8328], ["O", 0.4941, 0.9734, 0.9657], ["O", 0.5148, 0.5099, 0.6201], ["Ta", 0.3687, 0.5725, 0.7578], ["Nb", 0.1617, 0.9984, 0.6478], ["O", 0.9429, 0.326, 0.7723], ["O", 0.6002, 0.6435, 0.6672], ["Ta", 0.4883, 0.842, 0.936], ["O", 0.3138, 0.646, 0.7239], ["O", 0.666, 0.8443, 0.6186], ["O", 0.1821, 0.8554, 0.7222], ["O", 0.3492, 0.6711, 0.62], ["Ta", 0.0125, 0.1984, 0.6425], ["O", 0.6484, 0.3232, 0.6201], ["O", 0.1448, 0.8272, 0.6199], ["O", 0.1592, 0.3346, 0.6193], ["O", 0.0779, 0.9046, 0.827], ["O", 0.0222, 0.9975, 0.9624], ["O", 0.4945, 0.9008, 0.8525], ["O", 0.3101, 0.1307, 0.9642], ["O", 0.0111, 0.0186, 0.6192], ["Ta", 0.5561, 0.2536, 0.8123], ["Ta", 0.5882, 0.6099, 0.8435], ["O", 0.308, 0.7124, 0.9193], ["O", 0.2096, 0.0311, 0.7744], ["O", 0.5985, 0.7602, 0.8217], ["Nb", 0.6173, 0.6321, 0.9413], ["O", 0.0875, 0.6089, 0.7571], ["O", 0.1307, 0.654, 0.6762], ["O", 0.0216, 0.1151, 0.7841], ["Nb", 0.8248, 0.2843, 0.7006], ["Nb", 0.1689, 0.9723, 0.9407], ["O", 0.2977, 0.4872, 0.7967], ["O", 0.8684, 0.1654, 0.7226], ["O", 0.679, 0.2745, 0.7243], ["O", 0.1151, 0.1277, 0.6662], ["O", 0.8471, 0.1952, 0.9632], ["O", 0.5036, 0.0186, 0.6188], ["O", 0.1831, 0.3677, 0.9665], ["O", 0.6344, 0.8132, 0.9659], ["O", 0.5157, 0.1668, 0.8568], ["Ta", 0.111, 0.7366, 0.8352], ["O", 0.5023, 0.5207, 0.7494], ["O", 0.8116, 0.6408, 0.6214], ["O", 0.3903, 0.2093, 0.7256], ["O", 0.5086, 0.8547, 0.6688], ["O", 0.5251, 0.2819, 0.7756], ["Nb", 0.8771, 0.3662, 0.9416], ["O", 0.4948, 0.4937, 0.9679], ["O", 0.7109, 0.3474, 0.964], ["Nb", 0.8973, 0.4811, 0.78], ["O", 0.2926, 0.0218, 0.9098], ["O", 0.7482, 0.6861, 0.8675], ["O", 0.3802, 0.4958, 0.9211], ["O", 0.462, 0.7562, 0.7754], ["O", 0.0066, 0.5225, 0.6194], ["O", 0.1715, 0.834, 0.9649], ["Ta", 0.2354, 0.5104, 0.9363], ["O", 0.8512, 0.159, 0.6186], ["O", 0.2865, 0.7873, 0.8128], ["O", 0.495, 0.3157, 0.6604]]}, "definitions": "The barrier for holes is the channel's valence edge less the insulator's, and that for electrons is the insulator's conduction edge less the channel's. By our own rule, the glass's valence edge passes over one filled level for every 20 anions, which in oxides usually puts it 0.2 to 0.7 eV under the highest, and with nitrogen can put it further. Its conduction edge passes over up to as many empty levels that are spread over fewer than ten atoms.", "run_times": ["r²SCAN and HSE06 on the channel's crystal (8 atoms): 8 s on 16 vCPUs (Intel Xeon).", "melt, quench and vibrations of the glass with PET-MAD, 6 runs (98 atoms): 1,461 to 2,230 s each on 4 vCPUs (AMD EPYC).", "r²SCAN relaxation of the glass in the DFT code, 6 runs (98 atoms): 199 to 407 s each on 16 vCPUs (AMD EPYC).", "levels of the glass in the DFT code, once with HSE06 and twice with dielectric-dependent PBE0, 6 runs (98 atoms): 219 to 662 s each on 16 vCPUs (AMD EPYC, Intel Xeon).", "melt and quench of the insulator on the channel with PET-MAD, 10 runs (271 atoms): 981 to 1,884 s each on 16 vCPUs (AMD EPYC, Intel Xeon).", "r²SCAN relaxation of the stack in the DFT code, 10 runs (367 atoms): 191 to 363 s each on 16 vCPUs (AMD EPYC)."]}